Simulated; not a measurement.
{"material": "amorphous SiO₂/largely crystalline HfO₂ with an oxide layer of 75% Ba and 25% Sr", "family": "dipole layers between amorphous silica and largely crystalline hafnia", "design": {"dopant": "Sr", "codopant": "Ba", "share": 75}, "added_cations_1e14_per_cm2": {"Ba": 5.44, "Sr": 1.81}, "method": "Learned potentials made this structure. NEP89 quenched the two films, and PET-MAD relaxed them, and then, with every mass set to 25 u, melted the middle of the stack at 5000 K, held it at 3200 K for 4.5 ps, cooled it to 1400 K in 9 ps and then to 100 K, and relaxed it. r²SCAN at 500 eV (PAW, Γ point, dipole correction) then relaxed it for up to 12 steps, towards 0.12 eV/Å. Atoms tagged 0 stayed where the potentials put them, and those tagged 2 moved as one body. The undoped stacks' and crystalline oxides' values were calculated beforehand in the DFT code, with the same PAW files. A threshold shift is the vacuum step of a blank, which is the same stack with a layer of HfO₂, less this stack's.", "check_against_measurements": "This method missed its check: for six elements, differences between mean shifts were 0.32 V off, where 0.25 was allowed and predicting no change gives 0.44. That supports a large change's direction, and not its size. The other quantities are unchecked. No measured shift was compared for Ba. Measured with Sr alone, in other stacks: the most negative of five caps of unknown dose (Kirsch et al., Applied Physics Letters, 2008), whose shifts were 0.25 to 0.6 V in size (Sivasubramani et al., VLSI Symposium 2007).", "limits": "There is no silicon channel, gate metal or fixed charge, and the layer was put at the interface by hand. The potentials have no explicit long-range electrostatics. PET-MAD's energies favour large dipoles more than r²SCAN's do, so it probably exaggerates differences between layers. The slab's free faces can set its gap. The melt's height is fixed by an assumed volume for each oxide, which the added thickness mostly repeats.", "note": "This is one small glass. Its step scatters from glass to glass by 0.6 to 1.2 V, depending on the layer, so only the mean of many is a prediction. A state's shares are as the DFT code divides it among the atoms, and another division would give other shares.", "zero_of_the_shifts": "The blank only adds HfO₂ to HfO₂, which should shift nothing, yet its vacuum step lies 0.26 ± 0.05 V from that of the stack with no layer, for an unknown cause. So the zero of these shifts is unsure by about that much, and those from the blank were mostly more negative than the measured ones.", "threshold_shift_of_all_cells_V": {"mean": -1.369, "standard_error": 0.078, "cells": 128, "mean_from_the_stack_with_no_layer": -1.104}, "r2SCAN": {"vacuum_step_hafnia_less_silica_eV": -0.34, "slab_gap_eV": 4.311, "highest_filled_state_shares": {"O": 0.95, "Si": 0.01, "Hf": 0.02, "Sr": 0.0, "Ba": 0.02}, "lowest_empty_state_shares": {"O": 0.68, "Si": 0.23, "Hf": 0.01, "Sr": 0.01, "Ba": 0.07}, "threshold_shift_V": -0.659, "largest_force_left_eV_per_angstrom": 0.076, "dopants": {"Ba": {"effective_coordination_number": 5.48, "oxygen_bond_angstrom": 2.729, "share_of_its_oxygens_on_Si": 0.68, "share_of_its_oxygens_on_Hf": 0.39}, "Sr": {"effective_coordination_number": 5.27, "oxygen_bond_angstrom": 2.507, "share_of_its_oxygens_on_Si": 0.55, "share_of_its_oxygens_on_Hf": 0.64}}, "Si_O_Si_bridges": 42, "oxygens_on_one_Si": 12, "O_O_bonds": 0}, "structure_from_the_learned_potentials": {"cell_angstrom": [10.5, 10.5, 30.0], "elements": "O O Si Si Si Si O Si O O O Si O O O O O O O O Si Si Si Si O O O O O O O Si O O O O O O Si O Si O O O Si Si Si Si O O Si Si Si O O O Si O O O O O O Si Si Si O O O O O O Hf O O O Hf O Hf O O Hf Hf O Hf O O O O Hf O Hf Hf O O O O O O O O O O O O O O O O Hf O O Hf Hf O Hf O O O O Hf Hf Hf O Hf Hf Hf Hf O O O O O O Hf O O O O Hf Hf O O Hf Sr Ba O Ba O O Ba Ba O O Ba O O Ba O Sr", "tags": "0100001111100111010100100100001000100110110110111110111110110001001100001121112222212221222111221122212121111112122221121212122112112221121121211111111111111111", "positions_angstrom": [[1.488, 1.186, 7.154], [1.964, 2.845, 11.461], [5.208, 3.607, 6.498], [2.001, 6.512, 8.719], [0.108, 1.765, 7.849], [2.524, 10.424, 6.928], [10.148, 4.044, 11.988], [9.54, 0.336, 13.808], [7.834, 5.364, 11.652], [3.7, 1.358, 12.903], [7.986, 10.402, 13.886], [10.142, 4.735, 8.149], [2.964, 9.984, 8.447], [0.012, 9.517, 13.989], [3.767, 1.372, 10.267], [9.785, 1.34, 15.063], [0.076, 7.246, 5.355], [2.17, 8.074, 15.155], [6.92, 10.474, 6.367], [9.339, 2.852, 20.252], [5.449, 0.636, 6.701], [6.545, 5.991, 6.64], [6.265, 4.812, 11.448], [3.738, 6.014, 6.363], [5.057, 3.62, 8.115], [6.489, 3.686, 10.238], [7.717, 6.801, 5.884], [5.443, 2.107, 6.022], [2.614, 6.814, 5.531], [1.752, 9.341, 5.997], [2.091, 7.137, 10.194], [5.653, 4.68, 9.178], [9.348, 0.839, 7.34], [1.266, 7.563, 7.723], [4.715, 9.373, 10.225], [9.539, 5.99, 7.328], [3.376, 6.123, 7.948], [1.457, 7.859, 12.646], [1.246, 3.898, 12.447], [9.103, 8.836, 6.47], [2.791, 1.442, 11.607], [0.068, 1.541, 9.513], [10.342, 3.314, 7.368], [9.638, 9.779, 10.557], [9.327, 5.064, 11.03], [9.23, 7.217, 6.284], [6.859, 4.558, 15.879], [5.96, 9.028, 11.194], [5.183, 5.637, 10.456], [9.222, 4.554, 9.495], [0.071, 0.615, 10.909], [4.172, 0.146, 9.326], [1.235, 6.748, 11.521], [9.865, 1.092, 12.326], [10.14, 6.5, 11.177], [1.9, 5.382, 12.095], [0.879, 8.114, 14.217], [7.96, 9.428, 8.564], [1.617, 0.302, 11.288], [6.97, 10.416, 10.963], [6.523, 4.466, 6.072], [3.907, 4.44, 5.936], [3.986, 0.092, 6.181], [8.1, 9.494, 10.148], [1.427, 7.761, 6.106], [8.323, 10.082, 7.138], [10.286, 6.97, 14.574], [7.322, 8.129, 10.675], [5.176, 6.732, 6.173], [1.083, 5.178, 8.759], [6.45, 5.825, 8.291], [5.37, 0.556, 8.32], [7.408, 1.952, 20.502], [6.774, 5.912, 14.92], [7.502, 4.301, 22.823], [0.376, 0.35, 18.944], [5.754, 9.941, 19.062], [9.223, 5.61, 21.038], [7.503, 8.082, 24.202], [0.507, 6.835, 22.62], [4.002, 4.306, 22.832], [5.753, 5.417, 23.106], [4.001, 8.085, 24.208], [9.629, 7.965, 20.037], [5.753, 0.173, 23.114], [0.502, 4.306, 22.832], [9.252, 1.536, 24.594], [4.1, 3.227, 18.789], [2.251, 1.541, 24.602], [4.002, 2.837, 24.226], [5.753, 1.538, 24.592], [0.536, 6.565, 20.447], [7.696, 6.88, 20.519], [1.954, 2.858, 19.983], [2.253, 9.233, 24.639], [2.252, 3.985, 24.645], [2.202, 4.256, 16.827], [9.276, 9.852, 17.224], [9.249, 3.981, 24.644], [0.505, 9.56, 22.822], [3.995, 1.588, 22.639], [7.329, 8.554, 19.45], [2.251, 6.79, 24.585], [10.103, 2.773, 17.517], [7.501, 1.583, 22.637], [5.693, 3.054, 20.714], [7.252, 3.153, 18.742], [5.781, 5.91, 20.842], [7.614, 5.726, 18.931], [5.683, 4.49, 19.097], [5.941, 9.679, 17.105], [3.99, 6.836, 22.622], [9.107, 9.761, 19.265], [0.504, 8.083, 24.207], [5.754, 9.229, 24.634], [2.252, 0.179, 23.12], [7.502, 9.556, 22.816], [2.005, 7.779, 19.826], [5.571, 8.448, 12.607], [4.001, 9.56, 22.822], [0.123, 0.959, 16.903], [0.502, 2.836, 24.226], [3.911, 1.809, 20.374], [9.254, 6.786, 24.574], [0.547, 1.569, 20.539], [9.252, 5.417, 23.106], [2.252, 5.423, 23.111], [3.761, 6.966, 20.483], [5.784, 0.487, 20.958], [5.756, 3.983, 24.645], [4.115, 0.587, 18.868], [2.278, 0.557, 21.06], [5.751, 6.789, 24.572], [0.504, 1.588, 22.639], [7.502, 2.834, 24.222], [2.249, 5.49, 21.0], [9.226, 0.358, 21.012], [9.251, 9.226, 24.632], [0.37, 5.273, 18.848], [9.049, 4.105, 18.6], [9.254, 0.173, 23.115], [4.657, 8.379, 19.528], [7.501, 6.829, 22.618], [2.404, 4.41, 18.71], [7.411, 1.034, 16.406], [7.382, 7.506, 16.934], [5.77, 4.865, 17.074], [8.13, 7.614, 13.3], [6.565, 3.068, 15.263], [1.478, 3.631, 13.983], [3.433, 2.51, 15.483], [4.119, 6.594, 13.716], [3.919, 5.764, 18.902], [5.562, 4.401, 12.777], [6.302, 1.825, 12.762], [8.383, 4.652, 16.595], [7.546, 0.617, 18.97], [2.763, 9.084, 17.59], [1.944, 0.723, 16.466], [0.182, 4.738, 15.648]]}, "structure_after_r2SCAN": {"cell_angstrom": [10.5, 10.5, 30.0], "elements": "O O Si Si Si Si O Si O O O Si O O O O O O O O Si Si Si Si O O O O O O O Si O O O O O O Si O Si O O O Si Si Si Si O O Si Si Si O O O Si O O O O O O Si Si Si O O O O O O Hf O O O Hf O Hf O O Hf Hf O Hf O O O O Hf O Hf Hf O O O O O O O O O O O O O O O O Hf O O Hf Hf O Hf O O O O Hf Hf Hf O Hf Hf Hf Hf O O O O O O Hf O O O O Hf Hf O O Hf Sr Ba O Ba O O Ba Ba O O Ba O O Ba O Sr", "tags": "0100001111100111010100100100001000100110110110111110111110110001001100001121112222212221222111221122212121111112122221121212122112112221121121211111111111111111", "positions_angstrom": [[1.488, 1.186, 7.154], [1.971, 2.938, 11.39], [5.208, 3.607, 6.498], [2.001, 6.512, 8.719], [0.108, 1.765, 7.849], [2.524, 10.424, 6.928], [10.146, 4.127, 11.976], [9.506, 0.514, 13.723], [7.81, 5.42, 11.62], [3.675, 1.45, 12.876], [7.971, 10.523, 13.812], [10.142, 4.735, 8.149], [2.964, 9.984, 8.447], [0.035, 9.743, 13.906], [3.756, 1.388, 10.245], [9.708, 1.608, 14.902], [0.076, 7.246, 5.355], [2.213, 8.338, 15.017], [6.92, 10.474, 6.367], [9.269, 3.231, 20.055], [5.449, 0.636, 6.701], [6.545, 5.991, 6.64], [6.231, 4.881, 11.448], [3.738, 6.014, 6.363], [5.057, 3.62, 8.115], [6.465, 3.709, 10.267], [7.717, 6.801, 5.884], [5.443, 2.107, 6.022], [2.614, 6.814, 5.531], [1.752, 9.341, 5.997], [2.094, 7.17, 10.169], [5.653, 4.68, 9.178], [9.348, 0.839, 7.34], [1.266, 7.563, 7.723], [4.709, 9.385, 10.226], [9.539, 5.99, 7.328], [3.376, 6.123, 7.948], [1.392, 8.006, 12.551], [1.254, 3.971, 12.407], [9.103, 8.836, 6.47], [2.77, 1.519, 11.58], [0.062, 1.579, 9.492], [10.342, 3.314, 7.368], [9.634, 9.818, 10.546], [9.31, 5.122, 11.01], [9.23, 7.217, 6.284], [6.832, 4.848, 15.709], [5.962, 9.08, 11.192], [5.167, 5.672, 10.415], [9.209, 4.571, 9.485], [0.053, 0.67, 10.884], [4.172, 0.146, 9.326], [1.214, 6.831, 11.493], [9.802, 1.229, 12.226], [10.126, 6.559, 11.114], [1.87, 5.48, 12.101], [0.89, 8.335, 14.127], [7.96, 9.428, 8.564], [1.592, 0.382, 11.291], [6.961, 10.468, 10.928], [6.523, 4.466, 6.072], [3.907, 4.44, 5.936], [3.986, 0.092, 6.181], [8.095, 9.536, 10.142], [1.427, 7.761, 6.106], [8.323, 10.082, 7.138], [10.306, 7.201, 14.537], [7.305, 8.174, 10.658], [5.176, 6.732, 6.173], [1.083, 5.178, 8.759], [6.45, 5.825, 8.291], [5.37, 0.556, 8.32], [7.328, 2.323, 20.277], [6.729, 6.184, 14.724], [7.42, 4.701, 22.591], [0.3, 0.709, 18.748], [5.684, 10.314, 18.827], [9.138, 5.984, 20.795], [7.421, 8.482, 23.97], [0.425, 7.235, 22.388], [3.92, 4.707, 22.6], [5.671, 5.818, 22.874], [3.918, 8.485, 23.976], [9.533, 8.333, 19.813], [5.671, 0.574, 22.883], [0.42, 4.706, 22.6], [9.17, 1.936, 24.363], [4.017, 3.625, 18.561], [2.169, 1.941, 24.37], [3.92, 3.237, 23.994], [5.67, 1.938, 24.36], [0.455, 6.956, 20.231], [7.613, 7.26, 20.291], [1.869, 3.232, 19.731], [2.17, 9.633, 24.407], [2.17, 4.386, 24.413], [2.199, 4.699, 16.614], [9.224, 10.181, 17.028], [9.167, 4.381, 24.412], [0.423, 9.96, 22.59], [3.913, 1.988, 22.407], [7.247, 8.933, 19.223], [2.169, 7.191, 24.354], [10.067, 3.145, 17.336], [7.419, 1.983, 22.405], [5.604, 3.434, 20.49], [7.199, 3.548, 18.568], [5.704, 6.291, 20.614], [7.539, 6.121, 18.695], [5.611, 4.864, 18.891], [5.855, 9.977, 16.873], [3.908, 7.236, 22.39], [9.028, 10.132, 19.063], [0.422, 8.483, 23.975], [5.672, 9.629, 24.402], [2.17, 0.579, 22.888], [7.42, 9.956, 22.584], [1.923, 8.17, 19.639], [5.602, 8.549, 12.626], [3.919, 9.96, 22.59], [0.074, 1.316, 16.746], [0.42, 3.236, 23.995], [3.828, 2.189, 20.134], [9.172, 7.186, 24.342], [0.476, 1.957, 20.321], [9.17, 5.817, 22.874], [2.17, 5.823, 22.879], [3.687, 7.349, 20.27], [5.709, 0.865, 20.714], [5.673, 4.383, 24.413], [4.071, 0.999, 18.6], [2.209, 0.948, 20.822], [5.668, 7.189, 24.341], [0.422, 1.988, 22.408], [7.42, 3.234, 23.991], [2.172, 5.868, 20.754], [9.137, 0.744, 20.783], [9.169, 9.626, 24.4], [0.305, 5.67, 18.626], [8.997, 4.495, 18.436], [9.172, 0.573, 22.883], [4.564, 8.8, 19.365], [7.419, 7.23, 22.386], [2.338, 4.825, 18.509], [7.374, 1.294, 16.202], [7.424, 7.867, 16.719], [5.694, 5.172, 16.848], [8.183, 7.746, 13.212], [6.571, 3.34, 15.128], [1.489, 3.667, 13.929], [3.507, 2.822, 15.519], [4.144, 6.754, 13.828], [3.862, 6.175, 18.667], [5.496, 4.493, 12.762], [6.202, 1.9, 12.714], [8.338, 5.001, 16.417], [7.475, 0.993, 18.721], [2.686, 9.434, 17.43], [1.882, 1.081, 16.304], [0.132, 4.913, 15.461]]}, "run_times": ["melt and quench of 2 cells with the learned potential PET-MAD, 64 runs (160 atoms): 3,698 to 8,943 s each on 4 vCPUs (AMD EPYC, Intel Xeon).", "r²SCAN relaxation, 128 runs (160 atoms): 133 to 767 s each on 16 vCPUs (AMD EPYC, Intel Xeon).", "HSE06 single point, 4 runs (160 atoms): 456 to 1,087 s each on 16 vCPUs (AMD EPYC, Intel Xeon)."]}